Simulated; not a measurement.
{"formula": "Y5Ni2Al3", "space_group": "Cmcm", "property": "relaxed structure and formation energy", "method": {"name": "r²SCAN", "program": "dft", "known_error": "On alloys and other crystals with few anions or none in our tests, it missed measured formation enthalpies by 0.05 eV per atom and volumes by 1.5% on average. Its competing phases and elements may have used any of our builds. Put on one zero, their energies agreed within 0.13 meV per atom in nine of ten, but about one magnetic run in fifty ended in another state."}, "notes": ["A learned potential took the relaxation's first steps, and DFT finished it. No distortion of lower symmetry was looked for, except any that an order of spins or orbitals brings, so the crystal may be unstable against one.", "The hull is built from a list of measured and predicted phases of these elements, in the same method. Most of those were relaxed by a learned potential and then loosely by DFT, which in a few left the potential's cell as it was.", "In our tests the cohesive energies of 22 transition metals missed by 0.4 eV per atom on average, and a compound carries its elements' errors in proportion.", "The states at the Fermi level are averaged over about 0.1 eV.", "A label such as Y1 counts that element's sites, in the structure's order.", "The formation energy is relative to hcp Y (ferromagnetic in r²SCAN, unlike the real metal; the moments lower that metal by about 40 meV per Y atom), ferromagnetic fcc Ni and fcc Al.", "Our list of phases has no other structure of this formula, so none was compared."], "values": {"formation_energy_eV_per_atom": -0.445, "energy_above_hull_meV_per_atom": 21, "cohesive_energy_eV_per_atom": 4.51, "band_gap_eV": 0.0, "states_at_fermi_level_per_eV_per_atom": 0.74, "unenhanced_sommerfeld_coefficient_mJ_per_K2_per_mol_of_atoms": 1.75, "density_g_per_cm3": 4.68, "volume_Å3_per_atom": 22.81, "magnetic_order": "none", "dimensions_of_bonding": 3, "is_polar": false, "nearest_neighbours_Å": {"Ni–Al": 2.4, "Y–Ni": 2.73, "Y–Al": 3.07}, "neighbours": {"Y1": "4 Ni (2 at 2.73 and 2 at 3.14 Å, the nearest two 91° apart), 6 Al (1 at 3.30 and 5 at 3.34 Å) and 8 Y (2 at 3.76, 2 at 3.95 and 4 at 3.97 Å)", "Y2": "2 Ni at 2.80 Å, 5 Al (1 at 3.07, 2 at 3.12 and 2 at 3.34 Å) and 5 Y (1 at 3.35, 2 at 3.37 and 2 at 3.64 Å)", "Y3": "5 Al (2 at 3.10, 1 at 3.17 and 2 at 3.57 Å), 8 Y at 3.37 to 3.95 Å and 2 Ni at 3.58 Å", "Ni": "3 Al (1 at 2.40 and 2 at 2.42 Å), 1 Ni at 2.60 Å and 4 Y (1 at 2.73, 2 at 2.80 and 1 at 3.14 Å)", "Al1": "2 Ni at 2.40 Å (107° apart) and 8 Y at 3.12 to 3.34 Å", "Al2": "2 Ni at 2.42 Å (65° apart) and 9 Y at 3.07 to 3.57 Å"}, "lowest_mixture_of_other_formulas": [{"formula": "Y8NiAl3", "space_group": "P6_3mc", "share_of_atoms": 0.514, "formation_energy_eV_per_atom": -0.332, "structure_is_by_analogy": true}, {"formula": "YNiAl", "space_group": "Pnma", "share_of_atoms": 0.429, "formation_energy_eV_per_atom": -0.598, "structure_is_by_analogy": true}, {"formula": "YNiAl2", "space_group": "Cmcm", "share_of_atoms": 0.057, "formation_energy_eV_per_atom": -0.681, "structure_is_from": "the Materials Project"}], "energy_above_that_mixture_meV_per_atom": 21}, "structure": {"cell": {"a": 13.583, "b": 6.643, "c": 10.11}, "sites": [["Y", "4c", 0, 0.1141, 0.25], ["Y", "8e", 0.3765, 0, 0], ["Y", "8g", 0.2199, 0.7714, 0.25], ["Ni", "8f", 0, 0.1743, 0.5583], ["Al", "4c", 0, 0.6115, 0.25], ["Al", "8e", 0.1506, 0, 0]], "relaxed_in": "r²SCAN", "before_relaxation": {"source": "a guess, made by putting other elements into another crystal's structure, and relaxing or resizing it with learned potentials", "space_group": "Cmcm", "cell": {"a": 13.61, "b": 6.636, "c": 10.088}, "sites": [["Y", "4c", 0, 0.1078, 0.25], ["Y", "8e", 0.3761, 0, 0], ["Y", "8g", 0.2207, 0.7654, 0.25], ["Ni", "8f", 0, 0.1766, 0.5572], ["Al", "4c", 0, 0.6097, 0.25], ["Al", "8e", 0.1505, 0, 0]]}}, "notes_on_the_results": {"notes": ["The relaxed crystal is itself among the listed phases, one built by analogy with a form of La₅Ni₂Al₃.", "No lower state came from starting with parallel or opposed spins."]}, "run_times": {"relaxation_and_ground_state": ["The learned potential PET-OMat, first guess at the structure, which DFT may not use (20 atoms): 6 s on 4 vCPUs (AMD EPYC).", "r²SCAN single point (20 atoms, 24 k-points, spin-polarised): 66 s on 4 vCPUs (Intel Xeon).", "r²SCAN single point, 12 runs: from 7 s (20 atoms, 108 k-points, light settings) to 80 s (20 atoms, 108 k-points, spin-polarised, light settings) on 16 vCPUs, summing to 6.9 min.", "r²SCAN relaxation (20 atoms, 108 k-points, 6 steps): 17 s on 16 vCPUs (AMD EPYC).", "r²SCAN single point with band energies (20 atoms, 96 k-points, bands at 106 k-points): 25 s on 16 vCPUs (AMD EPYC).", "Together these used 2.1 vCPU-hours."]}}